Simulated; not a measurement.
{"formula": "Ni2Se3O8", "space_group": "C2/c", "property": "effective masses", "method": {"name": "r²SCAN+U without spin–orbit coupling or phonons, as the bare bands' conductivity masses, averaged over each edge's carriers at 300 K", "program": "The DFT code and BoltzTraP2 26.3.1"}, "notes": ["A carrier's mass is the harmonic mean over directions.", "The distance to the next band is the least at one k-point, among the states within 0.1 eV of the edge.", "The moments are held in their order, which a real crystal may have lost at 300 K. Another order, even of nearly the same energy, can halve or double a heavy mass.", "These masses can depend strongly on the U, and with the same U two codes differed by a quarter in one of our tests. Real carriers in such a crystal may hop as small polarons, which are left out.", "The remaining notes are on the crystal's structure and ground state.", "In our tests on oxides of divalent Mn or Ni, the gap in r²SCAN with a U was mostly too narrow, by up to 1.8 eV.", "r²SCAN+U can choose the wrong magnetic order, or give one to a crystal that really has none."], "caution": "Some of these results are doubtful; see the notes after them.", "values": {"electron_mass_mₑ": 2.0, "electron_masses_by_direction_mₑ": {"at 4° from [10−1]": 0.84, "along b": 4.4, "at 8° from [101]": 13}, "electron_density_of_states_mass_mₑ": 4.5, "effective_density_of_conduction_states_at_300_K_per_cm3": 2.4e+20, "distance_to_the_next_conduction_band_of_its_spin_eV": 0.0, "hole_mass_mₑ": 10, "hole_masses_by_direction_mₑ": {"at 4° from the normal to the ab plane": 7.2, "at 4° from a": 10, "along b": 15}, "hole_density_of_states_mass_mₑ": 5.9, "effective_density_of_valence_states_at_300_K_per_cm3": 3.6e+20, "distance_to_the_next_valence_band_of_its_spin_eV": 0.0}, "structure": {"cell": {"a": 12.41, "b": 5.223, "c": 11.421, "beta": 100.78}, "sites": [["Ni", "8f", 0.2379, 0.156, 0.3588], ["Se", "4e", 0, 0.8681, 0.25], ["Se", "8f", 0.1463, 0.1379, 0.068], ["O", "8f", 0.0781, 0.066, 0.3454], ["O", "8f", 0.1115, 0.1485, 0.6326], ["O", "8f", 0.2034, 0.3111, 0.1915], ["O", "8f", 0.2374, 0.4941, 0.4649]], "relaxed_in": "r²SCAN+U (U = 2.4 eV on Ni)", "starting_structure": "a guess, made by putting other elements into another crystal's structure, and relaxing or resizing it with learned potentials"}, "ground_state": {"method": "r²SCAN+U", "program": "dft", "energy_above_hull_meV_per_atom": 20, "magnetic_order": "antiferromagnetic"}, "notes_on_the_results": {"notes": ["The magnetic cell is twice as large as the crystal's primitive cell. That folds the bands, so the next band can be the same one, brought from another wavevector."], "on_the_method": {"known_error": "We have no test on magnets or on bands as narrow as its holes', whose masses depend strongly on the functional and the U, and whose real carriers often hop as small polarons."}}, "run_times": {"this_property": ["r²SCAN+U single point with band energies, 10 runs (52 atoms, 60 k-points, spin-polarised): from 79 s (bands at 1 k-point) to 4.1 min (bands at 160 k-points) on 16 vCPUs, summing to 27 min.", "BoltzTraP2, band interpolation and Boltzmann transport (52 atoms, 36 bands, 463 irreducible k-points): 28 s on 4 vCPUs (AMD EPYC).", "Together these used 7.4 vCPU-hours."]}}